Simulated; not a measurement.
{"formula": "In3AsP2", "space_group": "Cc", "property": "point defect", "of": {"defect": "O on P's site", "site": ["P", "4a", 0.3825, 0.417, 0.1282]}, "method": {"name": "r²SCAN+rVV10 supercell at one k-point, searched from several starting structures in PBEsol, corrected for its size, and set against HSE06's band edges", "program": "VASP 6.6.1, with our DFT code for the band edges and the permittivity, and pydefect 0.10.1 for the correction", "known_error": "Twenty donors' levels were 0.15 eV from measured ones on average, but the seven deeper than 0.1 eV were 0.4 off and the worst 1.4; formation energies were 0.5 eV off for Schottky and Frenkel pairs, nearly all in halides, and a like calculation of neutral oxygen vacancies was 0.8 eV off."}, "notes": ["O₂ is taken as no richer than at 1000 K and 1 bar, and all else is at 0 K.", "Only the nearest neighbours are listed, so longer bonds may be left out."], "caution": "Some of these results are doubtful; see the notes after them.", "values": {"host_band_gap_eV": 1.07, "stable_charges": [1, 0], "transition_levels": [{"charges": "+1/0", "above_valence_band_eV": 0.98, "below_conduction_band_eV": 0.08}], "formation_energy_with_fermi_level_at_valence_band_top_eV": {"+1": 0.89, "0": 1.87, "-1": 3.14}, "formation_energy_with_fermi_level_in_mid_gap_eV": 1.42, "growth_for_these_energies": {"favours_the_defect": "most", "chemical_potentials_from_elements_at_0_K_eV": {"O": -3.3, "P": -0.7}, "in_equilibrium_with": ["elemental In", "solid InAs from the Materials Project", "solid In₂O(PO₄) from the Materials Project"]}, "unpaired_electrons": {"+1": 0, "0": 1}}, "structure": {"cell": {"a": 7.286, "b": 12.624, "c": 7.284, "beta": 109.45}, "sites": [["In", "4a", 0, 0.083, 0], ["In", "4a", 0.0097, 0.2459, 0.5008], ["In", "4a", 0.0118, 0.4124, 0.0086], ["As", "4a", 0.3821, 0.0842, 0.1275], ["P", "4a", 0.3819, 0.2517, 0.6285], ["P", "4a", 0.3825, 0.417, 0.1282]], "relaxed_in": "r²SCAN+rVV10", "starting_structure": "a calculated one from the Alexandria database"}, "ground_state": {"method": "r²SCAN+rVV10", "program": "our DFT code", "energy_above_hull_meV_per_atom": 2, "magnetic_order": "none"}, "notes_on_the_results": {"notes": ["Charges from +3 to −1 were calculated, in a supercell of 48 atoms whose images lie 11.1 Å apart. There, at one mean-value k-point, away from Γ, VASP relaxed 16 defect structures with PBEsol, and then, with r²SCAN+rVV10, the best at each charge that the defect held. A relaxation stops, often at its first step in the second functional, once it is predicted to gain under 4 meV more in the first or 8 meV in the second, and that gain is counted. One that runs out of steps may have up to 50 meV left. The size correction (after Kumagai and Oba) uses a static permittivity of 13.4. Of two sites it is on the one that is lowest at a charge of +1, by 0.02 eV in PBEsol. Its other charges were started only there, and on another site its levels may differ.", "Aligned by the mean electrostatic potential, HSE06's valence-band top lies 0.20 eV below r²SCAN+rVV10's, and its conduction-band bottom 0.13 eV above r²SCAN+rVV10's, whose gap is 0.74 eV with the supercell's settings. Unless it is said below, a deep level stays put while those edges move, so its depth changes by that edge's shift.", "No negative state was found to be stable in the gap (though the crossing (0/−1) lies only 0.20 eV inside the conduction band).", "At a charge of +1, it has 4 In at 2.32 to 2.35 Å, where P had 4 In at 2.55 Å. At a charge of 0, with one unpaired electron and 51% of the atoms' spin on four In, one As, one P and one O, it has 4 In at 2.29 Å, where P had 4 In at 2.55 Å.", "These energies put the crystal 2 meV per atom above its competing phases of other formulas, which is within the functional's error, so it is taken as level with them, which narrows the chemical potentials' range or fixes them.", "With the Fermi level at the valence-band top, the formation energy is 3.42 eV at a charge of +3. By these runs that charge is never stable, and in a larger cell the defect may not keep it.", "The remaining notes are on the crystal's structure and ground state.", "At its size, the gap in r²SCAN+rVV10 is typically 20 to 40% too narrow, by our tests, and can be under half the real one."]}, "run_times": {"this_property": ["Our DFT code, r²SCAN single point, 2 runs (12 atoms): 7 s (36 k-points) and 27 s (5×5×5 k-mesh) on 4 vCPUs.", "Our DFT code, r²SCAN single point with band energies, 2 runs (12 atoms): 12 s (4×4×4 k-mesh, bands at 4 k-points) and 39 s (80 k-points, bands at 129 k-points) on 4 vCPUs.", "Our DFT code, r²SCAN single point with band energies (12 atoms, 80 k-points, bands at 5 k-points): 8 s on 16 vCPUs (Intel Xeon).", "Our DFT code, HSE06 single point (12 atoms, 60 k-points): 3.5 min on 16 vCPUs (Intel Xeon).", "Our DFT code, r²SCAN DFPT Γ-point phonons, permittivity and Born charges with their ground state (12 atoms, 5×5×5 k-mesh, further k-points of its own for the field's response): 2.0 min on 16 vCPUs (AMD EPYC).", "pydefect, finite-size charge corrections, 17 runs: 2 to 3 s each on 4 vCPUs, summing to 36 s.", "Its runs, timed or not, include those on the perfect crystal, and any on an element, but not those behind its hull of competing phases."]}}